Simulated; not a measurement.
{"formula": "C13H18N2O", "space_group": "P2_1", "property": "refractive index and optical absorption", "method": {"name": "r²SCAN+rVV10 by independent particles, moved to HSE06's gap, without excitons, local fields, phonons or spin–orbit coupling", "program": "dft", "known_error": "In our tests on three crystals of molecules or rare-gas atoms the refractive index was 6 to 9% too high, partly because their relaxed cells are denser than the measured ones."}, "notes": ["Local fields, which are strong in a molecule or a molecular ion, would lower the index most along its bonds, and can halve the birefringence, though they hardly changed a carbonate's.", "The onsets rest on HSE06's gap, which is too narrow in such crystals, and leave out excitons, which lower a real edge and so take back much of that error, or reverse it. In our two tests, that gap lay 0.3 and 0.4 eV above the measured edge of absorption.", "Coordinates of k are in the reciprocal axes of the conventional cell.", "The remaining notes are on the crystal's structure and ground state.", "In a crystal of molecules, the gap in r²SCAN+rVV10 was typically 35 to 45% narrower than by G₀W₀ in our tests."], "structure": {"cell": {"a": 6.697, "b": 7.849, "c": 11.344, "beta": 103.83}, "sites": [["C", "2a", 0.0223, 0.0052, 0.1944], ["C", "2a", 0.0539, 0.7152, 0.6591], ["C", "2a", 0.1291, 0.5, 0.0313], ["C", "2a", 0.132, 0.4399, 0.916], ["C", "2a", 0.154, 0.2645, 0.4237], ["C", "2a", 0.2006, 0.8729, 0.2288], ["C", "2a", 0.214, 0.1676, 0.5449], ["C", "2a", 0.2672, 0.437, 0.1338], ["C", "2a", 0.2745, 0.314, 0.9056], ["C", "2a", 0.3578, 0.9344, 0.3384], ["C", "2a", 0.3731, 0.0279, 0.5458], ["C", "2a", 0.4089, 0.3122, 0.1226], ["C", "2a", 0.4119, 0.2505, 0.008], ["H", "2a", 0.0183, 0.5972, 0.0402], ["H", "2a", 0.0891, 0.1232, 0.1691], ["H", "2a", 0.0897, 0.8066, 0.7353], ["H", "2a", 0.0762, 0.1106, 0.5651], ["H", "2a", 0.1471, 0.4008, 0.443], ["H", "2a", 0.1337, 0.7518, 0.2478], ["H", "2a", 0.2211, 0.5067, 0.7232], ["H", "2a", 0.1732, 0.7292, 0.6087], ["H", "2a", 0.1448, 0.8905, 0.4276], ["H", "2a", 0.276, 0.2511, 0.375], ["H", "2a", 0.2727, 0.8561, 0.1529], ["H", "2a", 0.2634, 0.4849, 0.2229], ["H", "2a", 0.2764, 0.257, 0.618], ["H", "2a", 0.2783, 0.2641, 0.8169], ["H", "2a", 0.4031, 0.9562, 0.6308], ["H", "2a", 0.5177, 0.0827, 0.5354], ["H", "2a", 0.5126, 0.2592, 0.2024], ["H", "2a", 0.5202, 0.1518, 0.9985], ["O", "2a", 0.4806, 0.5049, 0.6682], ["N", "2a", 0.0701, 0.5392, 0.7031], ["N", "2a", 0.2988, 0.9134, 0.4438]], "relaxed_in": "r²SCAN+rVV10", "starting_structure": "a measured one from the Crystallography Open Database"}, "values": {"refractive_index_at_long_wavelengths": 1.67, "electronic_permittivity": 2.78, "refractive_index_at_589_nm": 1.7, "refractive_index_at_589_nm_by_polarisation": {"along b": 1.64, "along a": 1.68, "perpendicular to the ab plane": 1.76}, "birefringence_at_long_wavelengths": 0.107, "birefringence_at_589_nm": 0.119, "abbe_number": 35, "onset_of_direct_absorption_at_1_per_μm_eV": 4.95, "onset_above_band_gap_eV": 0.08, "onset_of_direct_absorption_at_10_per_μm_eV": 5.71, "direct_absorption_at_589_nm_per_μm": 0, "efficiency_of_an_ideal_solar_cell_0.5_μm_thick_by_direct_absorption_percent": 0.0}, "ground_state": {"method": "r²SCAN+rVV10", "program": "dft", "energy_above_hull_meV_per_atom": 133, "magnetic_order": "none"}, "notes_on_the_results": {"notes": ["Every transition is moved up by 1.04 eV, which makes the least direct gap 4.87 eV, as in HSE06. That is also its band gap.", "The transition across r²SCAN+rVV10's least direct gap, at the zone-boundary point k = (0, 0, 0.5), is weak: its Kane energy 2|p|²/m is 0.03 eV, as a mean over polarisations. The first transition at that point whose mean Kane energy is 1 eV or more lies 1.04 eV higher.", "Some polarisation reaches 1 per μm at 4.93 eV, and at 5.20 eV all of them do, a spread of 0.28 eV. The first polarisation lies at 38° from c and the last along b, 90° apart.", "Up to 12 eV, the mean ε₂, smoothed by 0.1 eV, has peaks of 5.1 at 6.4 eV and 1.5 at 9.3 eV.", "The remaining notes are on the crystal's structure and ground state.", "Its volume ends 8% smaller than in the measured structure from which it began. The calculation leaves out thermal and zero-point expansion."]}, "run_times": {"this_property": ["HSE06 single point with band energies (68 atoms, 12 k-points, bands at 6 k-points): 33 s on 16 vCPUs (AMD EPYC).", "r²SCAN+rVV10 single point with independent-particle optics (68 atoms, 36 k-points, 236 bands, k·p interpolation between the k-points): 78 s on 16 vCPUs (Intel Xeon).", "r²SCAN+rVV10 single point with independent-particle optics (68 atoms, 36 k-points, 1 k-point for the optics, 98 empty bands): 22 s on 16 vCPUs (AMD EPYC).", "Together these used 35 vCPU-minutes."]}}